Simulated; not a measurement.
{"material": "amorphous Si₅₆Al₃₆Mg₈ oxide", "nominal_atomic_percent": {"Al": 13.14, "Mg": 2.92, "O": 63.5, "Si": 20.44}, "how_its_cells_were_made": "The learned potential PET-MAD-S 1.6 cooled 6 melts of about 101 atoms (starting temperature 3900 to 4300 K) at 87 to 95 K/ps, with its pressure corrected to DFT's, to 45% of their starting temperature, and then to 300 K in a few ps. VASP, in r²SCAN+rVV10 without spin, then relaxed each glass's atoms and volume at 0 K. Springs kept the hot anions from pairing. So fast a quench leaves more disorder than a real glass has, and the composition may really crystallise or unmix.", "cells": 6, "density": {"method": "The volume that VASP's r²SCAN+rVV10 gave after the learned potential's quench.", "known_error": "It was 4% from the measured density (root mean square) in 45 oxide glasses and dense films.", "g_per_cm3": 2.58}, "thermal_conductivity": {"method": "Calculated by the harmonic theory of Allen and Feldman, in r²SCAN+rVV10 without spin, by our plane-wave PAW DFT code. That relaxed each cell's atoms again at its volume, to 0.003 eV/Å, and found its force constants by perturbation theory, at 500 eV and Γ. They were interpolated to 4×4×4 wavevectors, with the long-ranged forces of the Born charges. A mode's diffusivity sums its couplings to the others by the heat flux, and we gave that sum's delta function a Gaussian's standard deviation of 1.4 to 1.6 meV, which is four spacings of the lower half of the modes. The modes have Bose–Einstein statistics, and the structure is frozen at every temperature. Anharmonicity, the long free paths of sound waves, any electrons' heat and a film's interfaces are left out.", "known_error": "It usually reads low, and it failed its check on films. For about 55 bulk oxide glasses at room temperature, it gave a median 0.8 of the measured value, and 0.65 to 1.1 for eight in ten. About a quarter of those were measured as diffusivities, which we multiplied by our own heat capacities. For 19 oxide and nitride films the median was 0.8 too, but that range was 0.5 to 1.6, and it predicted the changes between one laboratory's films no better than assuming none. In–Zn and In–Ga–Zn oxides read 0.45 to 0.75, and no oxide of Hf or Zr could be checked. Other temperatures are nearly unchecked, and the cold values can be much lower still, as Si₃N₄'s was at 100 K.", "numerical_tests": "In tests on three to fourteen oxide cells each, other k-points, a higher cutoff or HSE06 moved the value at 300 K by under 2%. Twice the atoms moved Al₂O₃'s by 2%, and SiO₂'s by −1 ± 8%. VASP's force constants, with our own sum, agreed within 3% in two cells.", "at_300_k_w_per_m_k": 1.01, "its_standard_error_over_the_cells": 0.02, "by_cell_at_300_k_w_per_m_k": {"1": 0.988, "2": 0.981, "3": 1.09, "4": 0.94, "5": 1.04, "6": 1.05}, "thermal_diffusivity_at_300_k_mm2_per_s": 0.514, "by_temperature_w_per_m_k": {"100 K": 0.471, "150 K": 0.679, "200 K": 0.827, "250 K": 0.934, "300 K": 1.01, "400 K": 1.12, "500 K": 1.19, "600 K": 1.23}}, "minimum_thermal_conductivity": {"method": "Cahill and Pohl's formula, for comparison, with the speeds of sound from Voigt's averages of VASP's r²SCAN+rVV10 elastic constants. For those a learned potential proposed how the ions follow a strain.", "known_error": "For about 75 oxides and nitrides, the value at 300 K was a median 1.0 times the measured one, and 0.7 to 1.6 for eight in ten. Such cells' Young's moduli average about a fifth under the measured ones, so the speeds are probably a tenth low.", "longitudinal_and_transverse_speeds_km_per_s": [6.46, 3.74], "at_300_k_w_per_m_k": 1.2, "at_high_temperature_w_per_m_k": 1.4}, "thermodynamics": {"method": "Our harmonic sums over the same r²SCAN+rVV10 modes of our DFT code, at constant volume.", "known_error": "They weren't checked against measurements. They leave out anharmonicity, expansion, the glass transition and the configurational entropy.", "heat_capacity_j_per_g_k": {"100 K": 0.26, "150 K": 0.421, "200 K": 0.557, "250 K": 0.671, "300 K": 0.764, "400 K": 0.902, "500 K": 0.993, "600 K": 1.05}, "vibrational_entropy_at_300_k_j_per_k_and_mole_of_atoms": 14.1, "zero_point_energy_mev_per_atom": 98.0}, "vibrations": {"method": "Our sums over the same harmonic r²SCAN+rVV10 modes and Allen–Feldman diffusivities of our DFT code, with the cells pooled. A participation ratio is 1 where all atoms share a mode's energy equally.", "known_error": "They weren't checked against measurements. In four cells of various glasses, VASP's wavenumbers agreed within about 5 cm⁻¹ (root mean square). So small a cell describes the lowest band poorly, and overstates a localised mode's participation ratio.", "columns": ["per cent of the modes", "their mean diffusivity in mm²/s", "per cent of the conductivity at 300 K", "their mean participation ratio at Γ", "per cent of the infrared intensity at Γ, by the Born charges of every cell"], "by_wavenumber_per_cm": {"0 to 100": [4.6, 0.977, 14.1, 0.46, 0.2], "100 to 200": [12.3, 0.734, 27.1, 0.49, 1.2], "200 to 300": [13.3, 0.576, 21.4, 0.47, 2.8], "300 to 400": [13.4, 0.475, 16.0, 0.48, 6.3], "400 to 500": [11.7, 0.371, 9.4, 0.46, 10.2], "500 to 600": [7.8, 0.306, 4.3, 0.37, 5.9], "600 to 700": [6.9, 0.307, 3.1, 0.32, 7.3], "700 to 800": [7.1, 0.246, 2.1, 0.29, 9.6], "800 to 900": [5.2, 0.154, 0.8, 0.17, 10.1], "900 to 1000": [5.1, 0.138, 0.5, 0.12, 14.2], "1000 to 1100": [6.5, 0.172, 0.6, 0.15, 17.3], "1100 to 1200": [4.9, 0.255, 0.5, 0.13, 11.9], "1200 to 1300": [1.2, 0.182, 0.1, 0.04, 2.7]}}, "dielectric_response": {"method": "Perturbation theory in r²SCAN+rVV10 by our DFT code, on a shifted 2×2×2 mesh, with the ions' part from the harmonic modes at Γ. One soft mode can dominate that part in a cell, so these are medians over every cell.", "known_error": "These weren't themselves checked against measurements. In 356 oxide cells both constants were a median 2% above those of a method in VASP, whose static constant erred by about 25% against measured oxides. That one was 1.6 to 1.8 times too high for five of nine films with much La or Zr, and only 0.4 to 0.6 of the four highest measured constants, those of Nb₂O₅, SrTa₂O₆, LaLuO₃ and a bismuth borate.", "electronic_dielectric_constant": 2.42, "static_dielectric_constant": 5.89, "mean_born_charges_e": {"Al": 2.7, "Mg": 2.07, "O": -1.67, "Si": 3.15}}, "run_times": ["r²SCAN+rVV10 relaxation, perturbation theory with a field and Allen–Feldman sums in our DFT code, 6 runs (96 to 104 atoms): 340 to 459 s each on 16 vCPUs (AMD EPYC)."]}